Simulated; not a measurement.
{"subject": "Segregation of Zr to the coincidence interface of Ir(111) with Si-terminated 3C-SiC(111)", "series": ["Guests at the coincidence interface of Ir(111) with Si-terminated 3C-SiC(111), in which the guest changes", "Zr at the interfaces of Ir (fcc), in which the other material or the faces that meet changes"], "method": "Plane-wave PAW r²SCAN, at a cutoff of 570 eV, with no spin–orbit coupling, zero-point energy or entropy. The periodic cell has 144 sites and one guest for every 0.77 nm² of the interface, 9.4 Å from its images. Its size is fixed, and its second interface, whose atoms are held, is 13.2 Å away across the Ir. The learned potential PET-MAD proposed forms at the interface from 19 starts. r²SCAN relaxed 4 of those forms, mostly the likeliest to be lowest. The perfect crystal, in a cell of 108 sites, was searched likewise. The starts had the guest both on sites and in holes, and an atom that it replaces goes to the perfect crystal. A guest beside a vacancy wasn't tried, and a large one may lie lower there. Nor was it tried on the sites of the SiC or inside that, where it may lie lower. Relaxations ran to 0.015 eV/Å, looser than the program's default, on 6 k-points with a Gaussian smearing of 0.25 eV. Each energy is a single point on 31 k-points, at a smearing of 0.15 eV, with a search for lower electronic states, extrapolated to no smearing. In those the program solves a few k-points and interpolates to the rest, which isn't its default, and the search's trials take a coarser mesh. The other cells' meshes are about as dense. The other methods are such single points on r²SCAN's lowest structures, scaled to their own volume of Ir: PBEsol (390 eV, lengths × 0.9959) and RPBE (390 eV, lengths × 1.011). Neighbours are an element's atoms up to 1.25 times as far as its nearest. A segregation energy is a form's energy less that of the guest's lowest form in the perfect crystal, so a negative one means that the interface binds it. Whether the guest would dissolve or precipitate isn't tested.", "known_errors": "In our tests on 6 cases at interfaces, twice the area moved the lowest segregation energy by 0.04 eV on average (8% of the mean size, and at most 0.11 eV), and the change in the work of separation by 0.07 eV on average (8% of the mean size, and at most 0.18 eV). Harder searches on other potentials found a form over 0.05 eV lower, in the bulk or at the interface, in none of 20 random cases, and on the faces in 4 of 20. None of those tests had a compound wire or SiO2. ", "lab_check": "Too few measurements could be compared to pass or fail our segregation energies at interfaces. Against the only one, a loosely measured enthalpy at Al's interface with Al₂O₃, r²SCAN bound the guest too weakly, by 57% of the measured size.", "clean_interface": {"method": "r²SCAN", "surface_cells_of_wire_and_partner": [4, 3], "angle_between_their_shortest_lattice_vectors_deg": 30.0, "wire_strain_percent": 0, "partner_principal_strains_percent": [1.9, 1.9], "wire_thickness_A": 13.2, "partner_thickness_A": 10.3, "wire_atoms_in_a_full_layer": 12, "wire_atoms_added_at_the_interface": 0, "wires_outer_layers": [{"atoms": 12, "spacing_from_the_partners_first_layer_A": 2.29}], "pairs_across_the_interface": {"Ir-C": {"shortest_A": 2.82}, "Ir-Si": {"shortest_A": 2.41, "within_3.02_A": {"pairs_per_nm2": 23.4, "mean_A": 2.69}}}, "work_of_separation_J_m2": 4.42, "work_of_parting_one_layer_within_the_wire_J_m2": 4.22, "found_by": "learned potentials' searches over translations and the number of the wire's atoms, with the lowest forms relaxed in r²SCAN. The orientation and termination were chosen, and the interface was kept sharp."}, "in_the_perfect_crystal": [{"form": "in place of Ir", "r²SCAN": {"site_without_the_guest": {"neighbours": "12 Ir at a mean 2.72 Å", "Voronoi_volume_A3": 14.2}, "guest_to_neighbours_A": {"Ir": [2.75, 2.75, 2.75, 2.75, 2.75, 2.75, 2.75, 2.75, 2.75, 2.75, 2.75, 2.75]}, "guest_Voronoi_volume_A3": 14.7, "largest_move_of_the_host_A": 0.04, "guest_Bader_charge_e": 1.81, "guest_Hirshfeld_moment_muB": 0.0}, "PBEsol": {"guest_Hirshfeld_moment_muB": 0.0}, "RPBE": {"guest_Hirshfeld_moment_muB": 0.0}}], "at_the_interface": [{"form": "in place of Ir, 1.1 Å from the plane (the roomiest site)", "such_places_per_nm2": 3.91, "r²SCAN": {"site_without_the_guest": {"neighbours": "9 Ir at a mean 2.71 Å, 1 C at a mean 2.82 Å and 3 Si at a mean 2.97 Å", "Voronoi_volume_A3": 14.8}, "guest_to_neighbours_A": {"C": [2.48], "Ir": [2.7, 2.7, 2.7, 2.82, 2.82, 2.82, 2.91, 2.91, 2.91], "Si": [2.84, 2.84, 2.84]}, "guest_Voronoi_volume_A3": 15.2, "largest_move_of_the_host_A": 0.08, "guest_Bader_charge_e": 1.84, "guest_Hirshfeld_moment_muB": 0.0, "segregation_energy_eV": -0.85}, "PBEsol": {"guest_Hirshfeld_moment_muB": 0.0}, "RPBE": {"guest_Hirshfeld_moment_muB": 0.0}}, {"form": "in place of Ir, 3.4 Å from the plane (the tightest site)", "such_places_per_nm2": 11.72, "r²SCAN": {"site_without_the_guest": {"neighbours": "12 Ir at a mean 2.71 Å", "Voronoi_volume_A3": 14.2}, "guest_to_neighbours_A": {"Ir": [2.7, 2.71, 2.72, 2.73, 2.74, 2.74, 2.75, 2.75, 2.76, 2.8, 2.8, 2.81]}, "guest_Voronoi_volume_A3": 14.7, "largest_move_of_the_host_A": 0.09, "guest_Bader_charge_e": 1.81, "guest_Hirshfeld_moment_muB": 0.0, "segregation_energy_eV": -0.14}}, {"form": "in place of Ir, 3.4 Å from the plane", "such_places_per_nm2": 3.91, "r²SCAN": {"site_without_the_guest": {"neighbours": "12 Ir at a mean 2.72 Å", "Voronoi_volume_A3": 14.2}, "guest_to_neighbours_A": {"Ir": [2.72, 2.72, 2.72, 2.74, 2.74, 2.74, 2.75, 2.75, 2.75, 2.84, 2.84, 2.84]}, "guest_Voronoi_volume_A3": 14.9, "largest_move_of_the_host_A": 0.11, "guest_Bader_charge_e": 1.81, "guest_Hirshfeld_moment_muB": 0.0, "segregation_energy_eV": 0.01}}, {"form": "in place of Ir, 1.1 Å from the plane", "such_places_per_nm2": 11.72, "r²SCAN": {"site_without_the_guest": {"neighbours": "1 Si at a mean 2.41 Å and 9 Ir at a mean 2.72 Å", "Voronoi_volume_A3": 14.8}, "guest_to_neighbours_A": {"Ir": [2.67, 2.7, 2.71, 2.75, 2.75, 2.78, 2.78, 2.83, 2.83], "Si": [2.71, 3.17, 3.17], "C": [3.25, 3.27, 3.73]}, "guest_Voronoi_volume_A3": 15.6, "largest_move_of_the_host_A": 0.36, "guest_Bader_charge_e": 1.76, "guest_Hirshfeld_moment_muB": 0.0, "segregation_energy_eV": 1.05}}], "lowest_form": {"segregation_energy_eV": {"r²SCAN": -0.85, "PBEsol": -0.92, "RPBE": -0.78}, "agreement": "The methods agree on the sign. In r²SCAN, PBEsol and RPBE the interface binds the guest. They span 0.14 eV, or 15% of the largest."}, "cohesion": {"method": "The cell is parted between its two materials by 13 Å of vacuum, with a dipole correction, and relaxed. The change in the work of separation is the guest's energy on the faces less that in its lowest form at the interface (Rice and Wang's measure), so a positive one strengthens it and a negative one embrittles it. This is ideal brittle parting, with no plasticity, and it matters only as far as the guest gathers there. r²SCAN relaxed 3 of the potential's forms on the faces. The two materials stay joined at the cell's second interface.", "lab_check": "This sort missed its lab check, of the sign of a guest's effect on adhesion. With the guest in the lowest form that counted on either face, r²SCAN (in some cases r²SCAN+rVV10) had the right sign in 12 of 13 cases where it lowers a measured adhesion, and in 6 of 11 where it raises one (3 of 11 before we found values on oxides' faces unsound, and stopped counting them). With the guest kept on the wire's face those were 9 of 13 and 9 of 11. Most of the measurements are loose, and a bare face can be far more reactive than a real one.", "doubts": ["Some of these results are doubtful; see the notes after them."], "with_the_guest_on_the_face_of_the_wire": {"form": "in place of Ir, 0.3 Å beyond the outermost plane of the face of Ir", "r²SCAN": {"site_without_the_guest": {"neighbours": "9 Ir at a mean 2.71 Å"}, "guest_off_that_site_A": 0.34, "guest_to_neighbours_A": {"Ir": [2.79, 2.79, 2.79, 2.79, 2.79, 2.79, 2.91, 2.91, 2.91]}, "largest_move_of_the_host_A": 0.06, "guest_Bader_charge_e": 1.8, "guest_Hirshfeld_moment_muB": 0.0, "change_in_work_function_eV": -0.35, "segregation_energy_eV": -0.58}, "PBEsol": {"guest_Hirshfeld_moment_muB": 0.0}, "RPBE": {"guest_Hirshfeld_moment_muB": 0.0}, "change_in_work_of_separation_eV_per_guest": {"r²SCAN": 0.27, "PBEsol": 0.29, "RPBE": 0.34}, "at_this_coverage": {"r²SCAN": {"J_m2": 0.06, "percent_of_the_clean_work": 1.3}}, "agreement": "The methods agree on the sign. In r²SCAN, PBEsol and RPBE it raises the work of separation of the interface. They span 0.07 eV, or 21% of the largest."}, "with_the_guest_on_the_face_of_the_other_material": {"form": "added, 1.9 Å beyond the outermost plane of the face of SiC", "r²SCAN": {"guest_to_neighbours_A": {"C": [2.45], "Si": [2.56, 2.6, 2.6]}, "largest_move_of_the_host_A": 0.06, "guest_Bader_charge_e": 1.12, "guest_Hirshfeld_moment_muB": 0.5, "change_in_work_function_eV": -1.76, "segregation_energy_eV": 2.16}, "PBEsol": {"guest_Hirshfeld_moment_muB": 0.23}, "RPBE": {"guest_Hirshfeld_moment_muB": 0.48}, "change_in_work_of_separation_eV_per_guest": {"r²SCAN": 3.01, "PBEsol": 2.69, "RPBE": 2.62}, "at_this_coverage": {"r²SCAN": {"J_m2": 0.63, "percent_of_the_clean_work": 14.2}}, "agreement": "The methods agree on the sign. In r²SCAN, PBEsol and RPBE it raises the work of this parting, which isn't the easiest. They span 0.39 eV, or 13% of the largest."}, "notes_on_the_results": {"doubts": ["In r²SCAN, PBEsol and RPBE, on the faces, the cell without the guest is magnetic, and the guest can change its moments.", "The clean Ir parts more easily within itself, so this isn't where the joint would break, and its own atoms may also gain by staying on the other face."]}}, "structure": {"about": "The lowest form at the interface, relaxed in r²SCAN, in Å, from the guest outwards. The interface is normal to z.", "cell": [[8.156, 4.709, 0.0], [-8.156, 4.709, 0.0], [0.0, 0.0, 23.485]], "atoms": "Zr 0.00 0.00 0.00; C 0.00 0.00 2.48; Ir -1.36 -2.32 -0.27; Ir -1.33 2.34 -0.27; Ir 2.69 -0.02 -0.27; Ir -2.81 -0.02 -0.28; Ir 1.39 2.44 -0.28; Ir 1.42 -2.43 -0.28; Si -0.98 1.71 2.05; Si -0.99 -1.70 2.05; Si 1.97 -0.01 2.05; Ir 1.35 0.78 -2.45; Ir -1.35 0.78 -2.46; Ir 0.00 -1.56 -2.46; Ir -2.71 -1.57 -2.48; Ir 2.71 -1.56 -2.48; Ir 0.00 3.13 -2.48; Si 1.77 3.07 2.03; Si -3.54 0.00 2.03; Si 1.77 -3.07 2.03; C 2.73 1.58 2.75; C -2.73 1.57 2.75; C 0.00 -3.15 2.75; C 0.00 3.15 2.76; C -2.73 -1.57 2.76; C 2.73 -1.58 2.76; Si 0.00 0.00 4.51; Ir 4.10 2.31 -0.26; Ir 4.11 -2.31 -0.25; Ir -1.36 -3.92 -2.47; Ir 4.07 0.78 -2.47; Ir -2.71 3.14 -2.47; Ir -4.09 0.79 -2.48; Ir 0.01 1.57 -4.69; Ir 1.36 -0.79 -4.69; Ir -1.37 -0.78 -4.69; Si 4.49 -1.64 2.03; Si 4.49 1.64 2.03; Ir -5.44 0.00 -0.27; Ir 5.44 0.00 -0.27; C 0.90 1.56 5.18; C -1.80 0.00 5.18; C 0.90 -1.56 5.18; Si 2.72 1.57 4.60; Si -2.72 1.57 4.60; Si 0.00 -3.15 4.60; Si 0.00 3.14 4.61; Si 2.72 -1.57 4.61; Si -2.72 -1.57 4.61; Ir -2.73 1.58 -4.69; Ir 0.00 -3.16 -4.69; Ir 2.73 1.58 -4.69; C 5.44 0.00 2.56; C -5.44 0.00 2.56; Ir -5.43 -1.57 -2.48; Ir 4.07 -0.77 -4.70; Ir -2.70 -3.14 -4.70; Ir -1.37 3.91 -4.70; Ir -4.07 -0.79 -4.70; Ir 1.36 3.92 -4.70; Ir 2.72 -3.14 -4.70; C 3.63 0.00 5.20; C -1.82 3.15 5.20; C -1.82 -3.15 5.20; Ir 0.00 0.00 -6.88; C -4.53 1.56 5.20; C -4.54 -1.56 5.20; Si 5.44 0.00 4.54; Si -5.44 0.00 4.54; Ir -6.80 0.77 -2.48; Si 0.90 1.56 7.08; Si 0.90 -1.56 7.08; Si -1.80 0.00 7.08; Ir 1.35 2.35 -6.93; Ir -2.72 0.00 -6.93; Ir 2.72 0.00 -6.93; Ir 1.36 -2.35 -6.93; Ir -1.36 -2.35 -6.93; Ir -1.36 2.36 -6.93; Si 7.33 0.00 2.03; C 1.81 -0.01 7.69; C -0.90 1.57 7.69; C -0.91 -1.56 7.69; Si 3.63 0.00 7.08; Si -1.82 3.14 7.08; Si -1.82 -3.15 7.08; Ir 8.10 0.00 -0.25; Ir 0.00 4.71 -6.91; Ir -4.08 2.35 -6.91; Ir -4.08 -2.35 -6.91; C 1.80 3.14 7.70; C 1.82 -3.14 7.70; C -3.63 -0.01 7.70; Si -4.53 1.56 7.09; Si -4.54 -1.57 7.09; Ir 5.44 0.00 -6.90; Ir -5.44 0.00 -6.90; C -7.24 0.00 5.20; C 4.52 -1.56 7.70; C 4.54 1.57 7.70; Ir -1.35 0.78 -9.11; Ir -0.01 -1.56 -9.11; Ir 1.35 0.77 -9.11; Ir 0.00 3.14 -9.18; Ir 2.72 -1.57 -9.18; Ir -2.72 -1.57 -9.18; Si -0.92 1.57 9.60; Si 1.82 0.01 9.60; Si -0.90 -1.58 9.60; Ir 4.09 0.78 -9.12; Ir -4.09 0.78 -9.12; Si -7.24 0.00 7.09; C 0.00 0.00 10.23; Si 1.82 3.13 9.60; Si 1.80 -3.14 9.60; Si -3.62 0.01 9.60; C 7.25 -0.01 7.70; C 2.72 1.57 10.11; C -2.72 1.57 10.11; C 0.00 -3.14 10.11; C 0.00 3.14 10.20; C 2.72 -1.57 10.20; C -2.72 -1.57 10.20; Si 4.52 1.57 9.60; Ir 5.43 -1.56 -9.12; Si 4.54 -1.58 9.60; Ir -5.44 -1.56 -9.12; Ir -6.79 0.78 -9.12; Ir 6.79 0.77 -9.12; Ir -0.01 1.58 -11.33; Ir 1.38 -0.78 -11.33; Ir -1.37 -0.80 -11.33; C 5.44 0.00 10.23; C -5.44 0.00 10.23; Ir 2.72 1.57 -11.29; Ir -2.72 1.57 -11.29; Ir 0.00 -3.14 -11.29; Si 7.26 0.01 9.60; Ir 1.35 3.90 -11.33; Ir 2.70 -3.13 -11.33; Ir -4.06 -0.78 -11.33; Ir -1.34 3.93 -11.33; Ir 4.07 -0.80 -11.33; Ir -2.73 -3.13 -11.33"}, "run_times": ["relaxations with the learned potential PET-MAD, which propose the guest's sites, 3 runs (108 to 144 atoms): 162 to 265 s each on 16 vCPUs (AMD EPYC, Intel Xeon).", "r²SCAN relaxation, 10 runs (108 to 144 atoms): 135 to 874 s each on 8 vCPUs (AMD EPYC, AMD EPYC 9755, Intel Xeon).", "r²SCAN single point, with a search for lower electronic states, in the DFT code, 6 runs (108 to 144 atoms): 302 to 705 s each on 16 vCPUs (AMD EPYC, Intel Xeon).", "PBEsol stresses of the perfect crystal, for its lattice, in the DFT code (1 atoms): 5 s on 16 vCPUs (AMD EPYC).", "PBEsol single point, with a search for lower electronic states, in the DFT code, 2 runs (108 to 144 atoms): 97 to 224 s each on 16 vCPUs (AMD EPYC).", "PBEsol single point, with a search for lower electronic states, in the DFT code, 3 runs (108 to 144 atoms): 19 to 70 s each on one H200.", "RPBE stresses of the perfect crystal, for its lattice, in the DFT code (1 atoms): 5 s on 16 vCPUs (AMD EPYC).", "RPBE single point, with a search for lower electronic states, in the DFT code, 2 runs (108 to 144 atoms): 99 to 295 s each on 16 vCPUs (AMD EPYC).", "RPBE single point, with a search for lower electronic states, in the DFT code, 3 runs (108 to 144 atoms): 21 to 59 s each on one H200.", "r²SCAN single point, with a search for lower electronic states, in the DFT code, 2 runs (144 atoms): 50 to 105 s each on one H200.", "r²SCAN relaxation, 3 runs (144 atoms): 464 to 1,140 s each on 16 vCPUs (AMD EPYC, AMD EPYC 9755).", "r²SCAN relaxation, in which at least one calculation stopped for want of memory: 1,337 s on 16 vCPUs (AMD EPYC).", "r²SCAN relaxation, 2 runs (144 to 145 atoms): 33 to 48 s each on one H100.", "r²SCAN single point, with a search for lower electronic states, in the DFT code, 3 runs (144 to 145 atoms): 81 to 125 s each on one H100.", "PBEsol single point, with a search for lower electronic states, in the DFT code, 2 runs (144 to 145 atoms): 60 to 70 s each on one H100.", "RPBE single point, with a search for lower electronic states, in the DFT code, 2 runs (144 to 145 atoms): 64 to 92 s each on one H100."]}